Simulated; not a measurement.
{"material": "Al0.67Sc0.33N with La on 12.5% of the cation sites, stress-free", "series": ["Wurtzites with 6 La on cation sites, in a cell of 48 formula units, stress-free: the host changes", "Al0.67Sc0.33N with 6 X on cation sites, in a cell of 48 formula units, stress-free: the element X changes", "Al0.67Sc0.33N with n La on cation sites, in a cell of 48 formula units, stress-free: the number n changes"], "method": "Plane-wave PAW DFT in our DFT code, with static nuclei, in a neutral periodic cell of 48 formula units, Al26Sc16La6N48. Structures were searched with the learned potential PET-MAD, which also proposed the steps, and relaxed on r²SCAN+rVV10's forces at the k-point (¼, ¼, ¼). Values in r²SCAN, PBEsol and LDA are each relaxed again in that functional, on its own lattice, and HSE06's are single points on the r²SCAN+rVV10 structures. Energies, gaps and charges are taken on four k-points that include Γ, after a search for lower electronic states, which also tries spin in the main method, and in the others if the gap is narrow. A gap is between the last filled and the first empty level there, a defect's included. The smooth cutoff is centred at 570 eV, or 510 eV in HSE06. The cell's size and c/a are free, and it keeps its hexagonal or cubic shape. The cations are in one fixed quasi-random arrangement. Coordinations are Hoppe's effective ones, with their weighted bond lengths. The layered structure is the wurtzite's own cell, relaxed with each column's mean buckling held at zero, so it needn't be a minimum. Rock salt and zinc blende have a quasi-random arrangement of their own. Two cells' levels are lined up by the mean electrostatic potential at their N atoms. There is no vibrational, surface or interface energy.", "known_errors": ["The checks against measurements give mean differences, for r²SCAN+rVV10 unless another method is named. Our marks were set beforehand. A value's is in brackets, and changes between compositions or stresses have to be within 50% of their size, with 80% going the right way.", "The lattice constant a, against AlScN and GaScN films: 0.8% off on 13 values (mark 1%); the changes are 31% off; 9 of 9 go the right way. This met our marks.", "The ratio c/a, against AlScN, AlBN, GaScN and ZnMgO films: 0.9% off on 20 values (mark 1.5%); the changes are 33% off; 12 of 12 go the right way. This met our marks.", "The HSE06 gap, against AlScN, AlBN, AlYN and ZnMgO films: 12% off on 13 values (mark 10%); the changes are 39% off; 7 of 8 go the right way. This missed our marks.", "The dopant's share past which rock salt is lower than wurtzite, against where it first appears in films: 33% off on 4 values (mark 25%). This missed our marks. It's 49% against 35 to 40% in AlScN, 37% against 58% in ZnMgO, and 19% against 30% in AlCrN.", "Other dopants weren't checked, nor the effects of vacancies or strain.", "VASP's r²SCAN+rVV10 differs by 1% on 7 energies (of 339 meV per formula unit on average).", "In undoped crystals, on 33 energies (of 350 meV per formula unit on average), the differences from the RPA are 3% for r²SCAN+rVV10, 5% for r²SCAN, 9% for PBEsol, 6% for LDA and 4% for HSE06.", "A doped cell's stress-free phases are searched twice, the second time harder. So a lower form may remain.", "Another quasi-random arrangement of the dopants changed 36 energies between phases by 5% on average, and 27 meV per formula unit at most."], "energy_over_the_wurtzite_phase_meV_per_formula_unit": {"layered hexagonal (held flat)": {"r²SCAN+rVV10": 131.8, "r²SCAN": 140.1, "PBEsol": 94.6, "LDA": 88.2, "HSE06": 132.2, "methods_agree_on_the_sign": "yes"}, "zinc blende": {"r²SCAN+rVV10": 120.8, "r²SCAN": 119.5, "PBEsol": 116.9, "LDA": 120.4, "HSE06": 125.8, "methods_agree_on_the_sign": "yes"}}, "lowest_of_these": {"r²SCAN+rVV10": "wurtzite", "r²SCAN": "wurtzite", "PBEsol": "wurtzite", "LDA": "wurtzite", "HSE06": "wurtzite"}, "changes": {"from": "AlN with Sc on 33.3% of the cation sites, stress-free", "the layered hexagonal (held flat) phase's energy over the wurtzite phase's, in meV per formula unit": {"r²SCAN+rVV10": 56.2, "r²SCAN": 53.8, "PBEsol": 53.9, "LDA": 57.2, "HSE06": 58.1, "methods_agree_on_the_sign": "yes"}, "the zinc blende phase's energy over the wurtzite phase's, in meV per formula unit": {"r²SCAN+rVV10": 17.2, "r²SCAN": 17.4, "PBEsol": 18.0, "LDA": 17.2, "HSE06": 18.9, "methods_agree_on_the_sign": "yes"}, "the wurtzite phase's gap, in eV": {"r²SCAN+rVV10": -0.9, "r²SCAN": -0.92, "PBEsol": -0.79, "LDA": -0.75, "HSE06": -0.95, "methods_agree_on_the_sign": "yes"}, "the wurtzite phase's last filled and first empty levels, in eV": {"HSE06": [0.54, -0.41]}}, "phases": {"wurtzite": {"search": "PET-MAD relaxed 51 starts, of which 51 kept this phase, and r²SCAN+rVV10 refined 2.", "r²SCAN+rVV10": {"a_A": 3.372, "c_A": 5.137, "c_over_a": 1.524, "mean_u": 0.3974, "least_and_most_buckling_of_a_column_A": [0.26, 0.69], "volume_per_cation_site_A3": 25.29, "by_element": {"Al": {"coordination": 3.9, "bond_A": 1.921, "bader_charge_e": 2.48}, "Sc": {"coordination": 4.1, "bond_A": 2.106, "bader_charge_e": 1.88}, "La": {"coordination": 4.2, "bond_A": 2.355, "bader_charge_e": 1.8}, "N": {"coordination": 3.5, "bond_A": 1.983, "bader_charge_e": -2.19}}}, "r²SCAN": {"a_A": 3.377, "c_A": 5.154}, "PBEsol": {"a_A": 3.374, "c_A": 5.113}, "LDA": {"a_A": 3.348, "c_A": 5.063}, "gap_eV": {"r²SCAN+rVV10": 2.8, "r²SCAN": 2.83, "PBEsol": 2.4, "LDA": 2.39, "HSE06": 3.63}}, "layered hexagonal (held flat)": {"r²SCAN+rVV10": {"a_A": 3.594, "c_A": 4.369, "c_over_a": 1.216, "mean_u": 0.5, "least_and_most_buckling_of_a_column_A": [0.0, 0.0], "volume_per_cation_site_A3": 24.44, "by_element": {"Al": {"coordination": 4.3, "bond_A": 1.98, "bader_charge_e": 2.49}, "Sc": {"coordination": 4.7, "bond_A": 2.139, "bader_charge_e": 1.88}, "La": {"coordination": 4.8, "bond_A": 2.394, "bader_charge_e": 1.78}, "N": {"coordination": 4.1, "bond_A": 2.043, "bader_charge_e": -2.2}}}, "r²SCAN": {"a_A": 3.602, "c_A": 4.378}, "PBEsol": {"a_A": 3.596, "c_A": 4.349}, "LDA": {"a_A": 3.567, "c_A": 4.308}, "gap_eV": {"r²SCAN+rVV10": 1.6, "r²SCAN": 1.63, "PBEsol": 1.27, "LDA": 1.21, "HSE06": 2.31}, "last_filled_and_first_empty_levels'_shifts_from_the_wurtzite_phase_eV": {"HSE06": [0.61, -0.71]}}, "rock salt": {"search": "PET-MAD relaxed 51 starts, of which 32 kept this phase, and r²SCAN+rVV10 refined 3.", "not_found": "In r²SCAN+rVV10 it distorted past our own limit of 0.40 Å rms. It ended 0.55 Å rms from that lattice's sites. That end lies at +174.3 meV per formula unit from the wurtzite phase."}, "zinc blende": {"search": "PET-MAD relaxed 51 starts, of which 51 kept this phase, and r²SCAN+rVV10 refined 2.", "r²SCAN+rVV10": {"a_A": 4.67, "volume_per_cation_site_A3": 25.47, "by_element": {"Al": {"coordination": 4.0, "bond_A": 1.925, "bader_charge_e": 2.47}, "Sc": {"coordination": 4.0, "bond_A": 2.09, "bader_charge_e": 1.86}, "La": {"coordination": 4.0, "bond_A": 2.352, "bader_charge_e": 1.78}, "N": {"coordination": 3.5, "bond_A": 1.987, "bader_charge_e": -2.18}}}, "r²SCAN": {"a_A": 4.679}, "PBEsol": {"a_A": 4.666}, "LDA": {"a_A": 4.627}, "gap_eV": {"r²SCAN+rVV10": 2.47, "r²SCAN": 2.51, "PBEsol": 2.09, "LDA": 2.08, "HSE06": 3.25}, "last_filled_and_first_empty_levels'_shifts_from_the_wurtzite_phase_eV": {"HSE06": [-0.01, -0.38]}}}, "r²SCAN+rVV10_structure_of_the_wurtzite_phase": {"cell_A": [[10.116, 0.0, 0.0], [0.0, 11.681, 0.0], [0.0, 0.0, 10.274]], "fractional_positions": {"Al": "0.0000 0.0064 0.0041; 0.1657 0.2334 0.0214; 0.9887 0.1510 0.2482; 0.9861 0.0048 0.4978; 0.9979 0.1458 0.7592; 0.1609 0.9318 0.2538; 0.0073 0.5124 0.5123; 0.9966 0.6751 0.7676; 0.1605 0.9232 0.7532; 0.3474 0.1614 0.2579; 0.5105 0.4040 0.2707; 0.5152 0.2395 0.5031; 0.3418 0.4975 0.0243; 0.4953 0.7595 0.9995; 0.5110 0.9229 0.2556; 0.4979 0.7546 0.4989; 0.5038 0.9136 0.7431; 0.8392 0.2338 0.0069; 0.6648 0.1630 0.2538; 0.6695 0.0069 0.4992; 0.8268 0.2287 0.5014; 0.6735 0.1531 0.7469; 0.8239 0.9335 0.2488; 0.6621 0.4994 0.4959; 0.6621 0.6800 0.7631; 0.8370 0.9267 0.7596", "Sc": "0.1749 0.4098 0.2323; 0.0038 0.4897 0.0082; 0.1694 0.7598 0.9747; 0.1570 0.7651 0.5214; 0.3271 0.9922 0.0132; 0.4925 0.2493 0.9928; 0.3412 0.9885 0.4782; 0.3368 0.1469 0.7482; 0.5011 0.4179 0.7146; 0.3375 0.6893 0.2355; 0.3435 0.5206 0.4688; 0.3491 0.6761 0.7487; 0.6616 0.0049 0.9928; 0.8354 0.3970 0.2628; 0.8269 0.7677 0.9820; 0.6507 0.6682 0.2387", "La": "0.1608 0.2470 0.4849; 0.1901 0.4135 0.7707; 0.0013 0.6822 0.2444; 0.8357 0.4017 0.7315; 0.6578 0.4902 0.9939; 0.8005 0.7605 0.5154", "N": "0.9960 0.9975 0.1894; 0.1668 0.2221 0.2120; 0.9701 0.1541 0.4290; 0.1605 0.4455 0.4415; 0.9975 0.9912 0.6878; 0.1559 0.2199 0.7117; 0.0026 0.1636 0.9509; 0.1852 0.4022 0.0109; 0.9953 0.4862 0.2025; 0.1839 0.7883 0.1743; 0.9978 0.6673 0.4727; 0.1422 0.9311 0.4371; 0.0117 0.5259 0.7009; 0.1581 0.7597 0.7322; 0.9965 0.6649 0.9581; 0.1516 0.9361 0.9346; 0.3398 0.0011 0.2249; 0.5032 0.2492 0.2028; 0.3669 0.1607 0.4427; 0.5147 0.3998 0.4600; 0.3329 0.9757 0.6881; 0.5182 0.2335 0.6898; 0.3220 0.1606 0.9555; 0.4575 0.4118 0.9183; 0.3635 0.5005 0.2138; 0.4993 0.7768 0.1807; 0.3313 0.7028 0.4456; 0.5294 0.9084 0.4404; 0.3475 0.5205 0.6667; 0.5226 0.7617 0.6834; 0.3463 0.6555 0.9620; 0.4910 0.9093 0.9286; 0.6594 0.0091 0.1971; 0.8293 0.2243 0.1916; 0.6670 0.1640 0.4414; 0.8362 0.4102 0.4758; 0.6678 0.9934 0.6938; 0.8386 0.2042 0.6826; 0.6759 0.1748 0.9323; 0.8520 0.3877 0.9631; 0.6641 0.4836 0.2207; 0.8065 0.7783 0.1963; 0.6223 0.6475 0.4346; 0.8278 0.9438 0.4334; 0.6590 0.5298 0.6899; 0.8325 0.7599 0.7491; 0.6483 0.6853 0.9460; 0.8427 0.9421 0.9404"}}, "run_times": ["one phase's search with PET-MAD, and its r²SCAN+rVV10 relaxations in our DFT code, 6 runs (96 atoms): 135 to 811 s each on 8 vCPUs (AMD EPYC).", "one route's r²SCAN+rVV10 relaxations and elastic bands in our DFT code, with starts and steps from PET-MAD (96 atoms): 807 s on 8 vCPUs (AMD EPYC).", "r²SCAN+rVV10 single points in our DFT code, with a search for lower electronic states and Bader charges (96 atoms): 317 s on 16 vCPUs (AMD EPYC).", "the phases, bands and saddle relaxed again in r²SCAN, in our DFT code, with steps from PET-MAD (96 atoms): 442 s on 8 vCPUs (AMD EPYC).", "r²SCAN single points in our DFT code, with a search for lower electronic states (96 atoms): 222 s on 16 vCPUs (AMD EPYC).", "the phases, bands and saddle relaxed again in PBEsol, in our DFT code, with steps from PET-MAD (96 atoms): 401 s on 8 vCPUs (AMD EPYC).", "PBEsol single points in our DFT code, with a search for lower electronic states (96 atoms): 54 s on 16 vCPUs (AMD EPYC).", "the phases, bands and saddle relaxed again in LDA, in our DFT code, with steps from PET-MAD (96 atoms): 352 s on 8 vCPUs (AMD EPYC).", "LDA single points in our DFT code, with a search for lower electronic states (96 atoms): 32 s on 16 vCPUs (AMD EPYC).", "HSE06 single points in our DFT code, with a search for lower electronic states (96 atoms): 39 s on one H200."]}